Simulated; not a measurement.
{"formula": "SrZnPF", "space_group": "P4/nmm", "property": "self-trapping of a carrier as a small polaron", "of": {"carrier": "electron"}, "method": {"name": "r²SCAN supercell at one k-point, searched from several distortions in PBEsol, with the carrier's self-interaction avoided by taking its energy from an orbital of the distorted, neutral cell and its forces from a run with a twentieth of it", "program": "VASP 6.6.1, with our DFT code for the permittivities", "known_error": "In 34 cases in oxides and halides, of which only three were free holes, it agreed with measurement on whether a carrier traps itself."}, "notes": ["A starting distortion around a single atom was calculated for Zn and Sr, and for no other element.", "The remaining notes are on the crystal's structure and ground state.", "The gap in r²SCAN is typically 20 to 30% too narrow, by our tests."], "values": {"trapping_energy_eV": 0.0}, "structure": {"origin_choice": 2, "cell": {"a": 4.013, "c": 9.014}, "sites": [["Sr", "2c", 0.25, 0.25, 0.3412], ["Zn", "2a", 0.75, 0.25, 0], ["P", "2c", 0.25, 0.25, 0.8392], ["F", "2b", 0.75, 0.25, 0.5]], "relaxed_in": "r²SCAN", "starting_structure": "a measured one from the Crystallography Open Database"}, "ground_state": {"method": "r²SCAN", "program": "our DFT code", "energy_above_hull_meV_per_atom": 0, "magnetic_order": "none"}, "notes_on_the_results": {"notes": ["The supercell has 64 atoms, and its images lie 11.4 Å apart. In that cell, at one mean-value k-point, away from Γ, VASP relaxed three starting distortions with PBEsol, in which none bound the electron, and then the likeliest of them with r²SCAN. In r²SCAN, at that k-point, the undistorted cell's lowest empty orbital is 84% on Zn, 10% on Sr and 6% on P, counting only what lies within spheres about the atoms, which would miss much of it if it is s-like.", "No self-trapped electron was found. From the likeliest starting structure it spread too far to count as localised in both functionals, even when the forces that it exerts on the atoms were artificially increased. So the trapping energy is given as 0. A large polaron, wider than the cell, isn't ruled out."]}, "run_times": {"this_property": ["Our DFT code, r²SCAN single point (8 atoms, 64 k-points): 5 s on 4 vCPUs (AMD EPYC).", "Our DFT code, r²SCAN DFPT Γ-point phonons, permittivity and Born charges with their ground state (8 atoms, 144 k-points, 1,152-point k-mesh for the density and further k-points of its own for the field's response): 47 s on 16 vCPUs (AMD EPYC)."]}}